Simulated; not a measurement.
{"property": "adsorption energy", "adsorbate": "OH", "adsorbate_name": "hydroxyl radical", "adsorbate_formula": "HO", "surface": "bare amorphous HfO₂", "series": ["Adsorption of OHx on bare amorphous HfO₂, changing the number of H", "Adsorption of the radicals CH3, NH2, OH and F on bare amorphous HfO₂, changing the element", "Adsorption of OH on bare HfO₂, changing its form and face", "Adsorption of OH on amorphous HfO₂, changing how the surface is ended"], "definition": "The energy of the slab with one adsorbate, less those of the relaxed clean slab and the free adsorbate, so that a negative one means binding. It has no zero-point, thermal or spin–orbit term.", "method": "Plane-wave PAW DFT, with a dipole correction and Gaussian smearing of 0.01 eV, extrapolated to none. r²SCAN+rVV10 relaxed the slabs at a cutoff of 570 eV with the Γ point. rev-vdW-DF2, RPBE-D3, HSE06-D3 and ωB97M-V are self-consistent single points on those structures, at 510 eV (570 for ωB97M-V). D3 is the dftd3 library's, with zero damping for RPBE and Becke–Johnson damping for HSE06. The free adsorbate is in a box, at Γ. The DFT code's cutoffs are the middle of a smooth edge, and its single points have its search for lower electronic states. Its runs with the adsorbate are spin-polarised, with the total moment held.", "slab": "The slab was cut from a glass that the learned potential PET-MAD-S 1.6 quenched from the melt, and that r²SCAN+rVV10 relaxed to zero stress. Its lower part is held, and carries three split water molecules. That potential placed the water, and annealed the slab, and r²SCAN+rVV10 then chose among several forms. Its cell has 59 O, 28 Hf and 6 H, and one adsorbate on one side, which is 0.84 per nm².", "search": "The learned potential PET-MAD with D3 proposed poses from 80 starts and 24 further moves. DFT took a few steps in 10 trials, and went on to relax 3. The search was for the whole molecule, and didn't look for its reactions, whose products may lie much lower. Starts were put in contact, so a barrier may lie between the gas and a structure here.", "known_errors": "Against 25 measured energies of small molecules on bare MgO, TiO₂ and ZnO, r²SCAN+rVV10 passed our check. It missed them by 0.12 eV on average (20% of their mean), always binding too strongly, and changes between like cases by 0.08 eV (23%). The other methods' errors in the energies were 9% in rev-vdW-DF2, 17% in RPBE-D3, 24% in HSE06-D3 and 19% in ωB97M-V. None of those adsorbates was a radical or a reactive fragment, so this case counts as unchecked. In 76 adsorptions of molecules on silicon and, less often, its oxide and nitride, mostly weak ones, the mean differences from our values corrected to CCSD(T) were 8% (0.05 eV) for r²SCAN+rVV10, 10% for rev-vdW-DF2, 12% for ωB97M-V, 15% for RPBE-D3 and 17% for HSE06-D3. In 70 random cases, two searches that were at least as thorough as this one differed by over 0.05 eV in five (by up to 1.2 eV, or about 50%), and in a sixth only one of them found a minimum with the molecule whole. So a lower structure is missed in a few per cent or more. In 25 cases, 1.3 to 2 times the area moved the energy by 0.02 eV on average (1%), and 0.19 at most. In 27 cases on nine crystalline faces, a slab half as thick again moved it by 0.01 eV on average (1%) and 0.08 at most, but on rutile TiO₂(110) the thickness moved it by up to 0.3 eV (12%). ", "notes": ["This is one patch of 1.2 nm² of one glass, whose sites differ from each other and from other patches'."], "adsorption_energy_eV": {"r²SCAN+rVV10": -2.06, "rev-vdW-DF2": -2.16, "RPBE-D3": -1.83, "HSE06-D3": -1.81, "ωB97M-V": -1.71}, "agreement": "The 5 functionals agree on the sign. They span 0.45 eV, or 22% of r²SCAN+rVV10's value.", "in_r²SCAN+rVV10": {"geometry": {"about": "A bond here is a distance within 0.4 Å of the sum of two covalent radii, or 0.3 Å with H.", "binding": "Its O is bonded to 1 Hf of the surface.", "bonds_to_the_surface": {"adsorbate O to surface Hf (which had bonds to 5 O)": {"ang": [1.92], "bond_index_ICOBI": [1.09]}}, "height_of_its_lowest_O_over_the_outermost_O_ang": 0.11, "its_most_changed_bonds_free_and_adsorbed_ang": {"O–H": [[0.973, 0.961]]}, "largest_move_in_the_slab_but_for_H_ang": {"O": 0.43}, "shortest_distance_to_its_periodic_images_ang": 10.04}, "parts_of_the_energy_eV": {"straining_the_slab": 2.29, "straining_the_adsorbate": 0.01, "joining_the_two_in_those_shapes": -4.36}, "rVV10's_term_within_the_whole_eV": -0.09, "bader_charges_e": {"net_on_the_adsorbate's_atoms": -0.61, "at_its_closest_bonds_before_and_after": {"adsorbate O": [-0.56, -1.23], "surface Hf (which had bonds to 5 O)": [2.67, 2.71]}}, "dipole_of_the_free_adsorbate_debye": 1.64, "shift_of_the_vacuum_level_on_adsorption_eV": 0.33, "moments_muB": {"free_adsorbate": 1.0, "clean_slab": 0.0, "slab_with_the_adsorbate": 1.0, "of_which_on_the_adsorbate_by_hirshfeld": 0.0, "largest_on_an_atom_of_the_slab": {"O": 0.45}}, "vibrations": {"about": "Harmonic and unscaled. The slab is fixed. Modes against the surface are rough, and those under 100 cm⁻¹ aren't listed.", "free_per_cm": [3716], "adsorbed_per_cm": [3848, 650, 534, 426, 179, 120], "change_of_zero_point_energy_on_adsorption_eV": 0.13}, "other_relaxed_structures": [{"binding": "Its O is bonded to 1 Hf of the surface.", "closest_bonds": ["adsorbate O to surface Hf (which had bonds to 6 O), 2.08 Å"], "energy_from_the_same_zero_eV": -2.01}, {"binding": "Its O is bonded to 2 Hf of the surface. Within the slab 1 Hf–O bond formed.", "closest_bonds": ["adsorbate O to surface Hf (which had bonds to 6 O), 2.19 Å", "adsorbate O to surface Hf (which had bonds to 5 O), 2.28 Å"], "energy_from_the_same_zero_eV": -1.53}], "structure": {"about": "In Å, from the slab's nearest atom, with z along the outward normal.", "cell_ang": [[11.045, 0.0, 0.0], [-0.301, 10.819, 0.0], [0.0, 0.0, 28.0]], "adsorbate": ["O 0.81 0.36 1.70", "H 0.73 1.16 2.23"], "nearest_atoms_of_the_slab": ["Hf 0.00 0.00 0.00", "O -1.17 1.78 0.33", "O 0.91 3.83 1.17", "O 1.26 -1.64 -0.33", "O 0.91 1.35 -1.26", "O -1.20 -1.80 0.33", "Hf 0.16 3.28 -0.58", "O 4.10 -1.12 0.85", "Hf 2.94 -2.66 0.26", "O -1.72 0.07 -1.60"]}}, "orbital_levels_from_the_vacuum_eV": {"about": "A thin slab's edges differ from a thick crystal's, and may be those of either face. An empty level within 1.2 eV of the vacuum is left out.", "r²SCAN+rVV10": {"clean_slab_over_the_whole_zone": {"highest_filled": -7.07, "lowest_empty": -2.8}, "free_adsorbate": {"highest_filled": -7.69, "lowest_empty": -5.34}, "with_the_adsorbate_on_the_mesh": {"highest_filled": -7.39, "lowest_empty": -6.81, "shares_of_those_on_the_adsorbate": [0.02, 0.0]}}, "HSE06": {"clean_slab_over_the_whole_zone": {"highest_filled": -7.76, "lowest_empty": -2.43}, "free_adsorbate": {"highest_filled": -8.82, "lowest_empty": -4.72}, "with_the_adsorbate_on_the_mesh": {"highest_filled": -8.11, "lowest_empty": -6.37, "shares_of_those_on_the_adsorbate": [0.01, 0.0]}}}, "runs_below": "They are those on the slab with its adsorbate, and any that ran out of memory. The references' had like inputs, and are left out with their warnings. The first steps were stopped after six on purpose, which the DFT code can call a failure.", "run_times": ["search for poses with the learned potential PET-MAD-S 1.6.0 and D3 (95 atoms): 504 s on 16 vCPUs (Intel Xeon).", "r²SCAN+rVV10 first steps from several poses in the DFT code, 3 runs (95 atoms): 481 to 1,037 s each on 8 vCPUs (AMD EPYC, Intel Xeon).", "r²SCAN+rVV10 relaxation, 3 runs (95 atoms): 189 to 271 s each on 8 vCPUs (AMD EPYC, Intel Xeon).", "r²SCAN+rVV10 forces at displaced structures, for vibrations, in the DFT code (95 atoms): 1,532 s on 8 vCPUs (Intel Xeon).", "r²SCAN+rVV10 single point, 3 runs (95 atoms): 327 to 362 s each on 8 vCPUs (AMD EPYC, Intel Xeon).", "rev-vdW-DF2 and RPBE single points (95 atoms): 468 s on 8 vCPUs (Intel Xeon).", "HSE06 single point (95 atoms): 1,214 s on 8 vCPUs (AMD EPYC).", "run in the DFT code that needed more memory: 1,512 s on 8 vCPUs (Intel Xeon).", "run in the DFT code that needed more memory: 2,833 s on 16 vCPUs (AMD EPYC).", "ωB97M-V single point (95 atoms): 2,289 s on 32 vCPUs (AMD EPYC)."]}